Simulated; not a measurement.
{"formula": "RbKTl2O2", "space_group": "Cm", "property": "band gap", "method": {"name": "HSE06, without phonons or spin–orbit coupling, but for the values that name the coupling", "program": "dft", "known_error": "In our tests on 150 semiconductors to which it gave 1 to 4 eV, HSE06 missed the measured gap by 0.3 eV on average, and was up to about 1 eV too narrow in ionic ones."}, "notes": ["HSE06's band edges were sought on its k-mesh, at points where the ground state's bands lie at or near their edges, and where its own levels pointed to a narrower gap. So a place that symmetry doesn't fix is usually taken from those bands, and is only rough.", "The change that spin–orbit coupling makes to the gap is from HSE06 made self-consistent with it.", "Coordinates of k are in the reciprocal axes of the conventional cell."], "structure": {"cell": {"a": 13.361, "b": 3.657, "c": 6.336, "beta": 106.65}, "sites": [["Rb", "2a", 0, 0, 0], ["K", "2a", 0.2564, 0, 0.6928], ["Tl", "2a", 0.48, 0, 0.491], ["Tl", "2a", 0.7635, 0, 0.1929], ["O", "2a", 0.3709, 0, 0.1298], ["O", "2a", 0.871, 0, 0.556]], "relaxed_in": "r²SCAN", "starting_structure": "a calculated one from the Open Quantum Materials Database"}, "values": {"band_gap_eV": 1.92, "gap_type": "indirect", "valence_top_at": "near k = (0, 0.4, 0)", "conduction_bottom_at": "near k = (1.21, 0, −0.36)", "least_direct_gap_eV": 2.56, "least_direct_gap_at": "near k = (1.21, 0, −0.38)", "band_gap_with_spin_orbit_eV": 1.9, "least_direct_gap_with_spin_orbit_eV": 2.55}, "ground_state": {"method": "r²SCAN", "program": "dft", "energy_above_hull_meV_per_atom": 4, "band_gap_eV": 1.55, "band_gap_with_spin_orbit_eV": 1.54, "magnetic_order": "none"}, "run_times": {"this_property": ["HSE06 single point with band energies, 2 runs (6 atoms): 9 s (36 k-points, bands at 3 k-points) and 26 s (80 k-points, bands at 6 k-points) on 16 vCPUs (Intel Xeon).", "HSE06+SOC single point with band energies (6 atoms, 36 k-points, bands at 3 k-points): 93 s on 16 vCPUs (Intel Xeon).", "Together these used 34 vCPU-minutes."]}}